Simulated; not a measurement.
{"formula": "C16H12CuN4O4", "space_group": "C2/c", "property": "Bader charges", "method": {"name": "r²SCAN+rVV10, with Bader's analysis of the density", "program": "our DFT code", "known_error": "In our tests on over 100 crystals, our DFT code's and VASP's mean charges of an element differed by 0.01 e in the median, and by about 0.3 e at most, in perchlorates, where our DFT code's match a calculation with all the electrons."}, "notes": ["Sites are numbered by element in the order of the structure's list, and are given only where an element's atoms differ by 0.05 e or more.", "A Bader charge is not an oxidation state: in a salt it's usually smaller, and in an alloy it also counts how the atoms share the space.", "Our own script averages the atoms' charges, and gives any maximum of the density on a bond between two like atoms of a non-metal or metalloid to those atoms.", "The remaining notes are on the crystal's structure and ground state.", "r²SCAN binds monovalent Cu in oxides too weakly against divalent Cu and the metal, by about 0.1 eV for each Cu atom in our test against measurement. So it makes Cu₂O unstable against CuO and Cu, though the real one is stable.", "Without a U, the gap in r²SCAN+rVV10 of a compound with moments on an open d shell can be several times too narrow.", "r²SCAN+rVV10 can choose the wrong magnetic order, or give one to a crystal that really has none."], "caution": "The crystal's structure or ground state is in some doubt; see the notes after the results.", "structure": {"cell": {"a": 15.781, "b": 11.217, "c": 8.209, "beta": 94.31}, "sites": [["Cu", "4e", 0, 0.166, 0.25], ["C", "8f", 0.0406, 0.0247, 0.9629], ["C", "8f", 0.0574, 0.3595, 0.473], ["C", "8f", 0.1133, 0.4401, 0.5537], ["C", "8f", 0.1612, 0.2931, 0.3184], ["C", "8f", 0.1971, 0.4488, 0.5134], ["C", "8f", 0.2004, 0.1491, 0.684], ["C", "8f", 0.2229, 0.3732, 0.392], ["C", "8f", 0.2177, 0.2382, 0.7953], ["O", "8f", 0.0718, 0.0366, 0.3536], ["O", "8f", 0.0697, 0.1215, 0.0173], ["N", "8f", 0.0801, 0.2865, 0.3545], ["N", "8f", 0.1988, 0.2264, 0.2063], ["H", "8f", 0.0077, 0.3512, -0.0049], ["H", "8f", 0.0904, 0.4944, 0.6503], ["H", "8f", 0.1405, 0.1039, 0.663], ["H", "8f", 0.167, 0.1671, 0.1297], ["H", "8f", 0.1763, 0.2805, 0.8765], ["H", "8f", 0.2415, 0.5098, 0.5774]], "relaxed_in": "r²SCAN+rVV10", "starting_structure": "a measured one from the Crystallography Open Database"}, "values": {"mean_charges_e": {"Cu": 1.21, "C": 0.45, "O": -1.24, "N": -1.35, "H": 0.16}, "charges_of_unlike_sites_e": {"C1": 1.74, "C2": 0.51, "C3": -0.03, "C4": 1.06, "C5": -0.03, "C6": 0.01, "C7": -0.01, "C8": 0.37, "O1": -1.21, "O2": -1.27, "H1": 0.08, "H2": 0.06, "H3": 0.1, "H4": 0.53, "H5": 0.1, "H6": 0.1}, "mean_basin_volumes_Å3": {"Cu": 9.4, "C": 9.6, "O": 15.6, "N": 13.4, "H": 5.9}}, "ground_state": {"method": "r²SCAN+rVV10", "program": "our DFT code", "energy_above_hull_meV_per_atom": 217, "magnetic_order": "ferromagnetic", "kind_of_order_is_decided_in_this_method": false}, "notes_on_the_results": {"notes": ["The basins leave out 3% of the cell, where the density is under 0.001 electrons per bohr³.", "The remaining notes are on the crystal's structure and ground state.", "Its volume ends 6% smaller than in the measured structure from which it began. The calculation leaves out thermal and zero-point expansion.", "The magnetic order is undecided, since the lowest states are too close to rank with confidence."]}, "run_times": {"this_property": ["Our DFT code, r²SCAN+rVV10 single point with Bader charges (74 atoms, 60 k-points, spin-polarised): 2.2 min on 16 vCPUs (AMD EPYC)."]}}